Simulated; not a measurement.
{"step": "NO* → N* + O*", "face": "ε-TaN(10-11)", "about": "Part of a network of reactions for the thermal atomic layer deposition of TaN on itself. The slab was cut from the crystal at rev-vdW-DF2's lattice (a = 5.210, c = 2.913 Å), and is 9.2 Å thick, with its lowest 58% of atoms held and N outermost. In rev-vdW-DF2 it had the lowest surface energy of 12 endings with the film's own formula, of 4 low-index faces that aren't polar, each in its smallest cell. In rev-vdW-DF2's tests of this slab with Cl, CO and an adatom, a finer k-mesh than the energies' moved an energy of adsorption by up to 0.02 eV (0.7%), a wider cell (where the site was the same) by 0.006 eV (0.3%), and more held layers by 0.03 eV (1.1%), where the percentages are of those energies' mean size. Vibrations are taken on a rigid slab, so by the reduced mass the stretch of a bond to one of its N, other than H's, can be a quarter or more too low. The film is taken to be this form of the crystal, though it may grow in another, or be amorphous.", "method": "Plane-wave PAW DFT in our DFT code. rev-vdW-DF2 made the structures and vibrations, from starts that learned potentials proposed, and r²SCAN+rVV10, optB88-vdW and RPBE are single points on those structures. optB88-vdW is close kin to rev-vdW-DF2, so their agreement shows little, and RPBE has no dispersion, so it binds large fragments too weakly. A star marks what is adsorbed. Each fragment is alone in its cell on a clean face, where a film that grows is crowded and rough. Energies are electronic, with no zero-point energy unless they say so. The slab is Ta48N48, with its lowest 56 atoms held, in a cell of 1.12 nm² by 22.5 Å, with a dipole correction. Its k-mesh is 2×2 shifted for structures and 3×3 shifted for energies, which are extrapolated from a Gaussian smearing of 0.2 eV. Each energy had a search for lower electronic states. rev-vdW-DF2's also tested for a magnet, and the other methods have spin only where it found one. Wavenumbers are with the slab held still, so by the reduced mass the stretch of a bond to one of its atoms is too low, by up to about half where that atom is much the lighter. Reactants and products are each at their lowest found, and apart, from runs that aren't among those timed here. Atoms count as bonded within 1.22 times the sum of their covalent radii plus 0.1 Å, and hollows of different stacking aren't told apart.", "search": "The learned potential PET-MAD began 18 scans and 40 guesses with the bonds half made, and refined the lowest, which it also tried at 24 other places. Another learned potential climbed from 32 copies of the lowest tops. DFT tried 4 of the lowest paths, and a lower one may exist. Moves between sites and conformers are taken to be faster than the step. One calculator jumped between all these structures, which is the likely cause of any warning on its trajectory's energy.", "known_errors": ["Against 15 barriers of small molecules on Ru, Rh, Ir and NiAl, derived from measurements (three are those of functionals that match molecular beams, one of them RPBE), the mean absolute error was 0.41 eV (46% of the mean size) in rev-vdW-DF2, 0.50 (55%) in r²SCAN+rVV10, 0.35 (39%) in optB88-vdW and 0.16 (18%) in RPBE. On average rev-vdW-DF2 put the 7 from the gas 0.56 eV (77%) too low, the 5 splittings on the surface 0.29 eV (31%) too low and the 3 recombinations 0.28 eV (22%) too high. In rev-vdW-DF2, 29 differences between them of over 0.2 eV (0.87 on average) were 58% off, and 86% had the right sign. So rev-vdW-DF2 missed our pass mark (0.2 eV and 25%, with differences under 50% off and 85% right in sign). RPBE met it. Trends between faces are barely tested. No measured case had a halogen, a precursor or a large ligand, or was on Mo or a silicide.", "A random 162 steps were searched again on PET-MAD alone, about three times as hard and from another seed. In rev-vdW-DF2 its top was over 0.1 eV lower (about 14% of a typical barrier) in 24, and that much higher in 11. Only 10 of the lower ones were converged saddles that lead to the products, and those were at most 0.5 eV lower.", "As a test of the program alone, VASP made r²SCAN+rVV10 single points on the same structures for 1099 steps of smaller fragments without spin. Its barriers differed from our DFT code's by a mean 0.004 eV (0.6% of their mean size), and by at most 0.03."], "outcome": "The top is a saddle that was converged on DFT's forces, with a negative curvature along its mode. DFT relaxations from its two sides gave the structures before and after it. Those could stop at 0.05 eV/Å, so either may be a shelf and no true minimum.", "top_above_the_reactants_eV": {"rev-vdW-DF2": 0.24, "r²SCAN+rVV10": 0.28, "optB88-vdW": 0.24, "RPBE": 0.38, "range": "0.14 eV, 49% of their mean size (0.04 eV without RPBE)"}, "reaction_energy_eV": {"rev-vdW-DF2": -2.8, "r²SCAN+rVV10": -2.93, "optB88-vdW": -2.9, "RPBE": -2.83, "range": "0.13 eV, 5% of their mean size (0.13 eV without RPBE)", "signs": "agree"}, "rates": {"about": "By transition-state theory, at kT/h over the highest in free energy of the top and the two sides, with no tunnelling, diffusion or count of equivalent paths. Where two fragments meet, a constant is per site, and is to be multiplied by both coverages. The adsorbate's atoms vibrate harmonically on a rigid slab, with imaginary modes and those under 50 cm⁻¹ raised to that, which understates the entropy of what is loosely bound.", "°C": [200, 300, 400], "forward": {"rev-vdW-DF2_zero_point_change_to_the_top_eV": -0.04, "rev-vdW-DF2_prefactor_over_the_top_at_300_°C_per_s": "8.4e+12", "log10_rate_constant_per_s": {"rev-vdW-DF2": [10.8, 11.2, 11.5], "r²SCAN+rVV10": [10.4, 10.8, 11.2], "optB88-vdW": [10.7, 11.2, 11.5], "RPBE": [9.2, 9.9, 10.4], "range": [1.6, 1.3, 1.1], "range_without_RPBE": [0.4, 0.4, 0.3]}}, "backward": {"rev-vdW-DF2_zero_point_change_to_the_top_eV": -0.03, "rev-vdW-DF2_prefactor_over_the_top_at_300_°C_per_s": "6.3e+12", "log10_rate_constant_per_s": {"rev-vdW-DF2": [-19.3, -13.7, -9.7], "r²SCAN+rVV10": [-21.1, -15.1, -11.0], "optB88-vdW": [-20.4, -14.6, -10.5], "RPBE": [-21.2, -15.2, -11.0], "range": [1.9, 1.5, 1.3], "range_without_RPBE": [1.8, 1.4, 1.3]}}}, "in_rev-vdW-DF2": {"apart": {"NO*": "N to 2 Ta; O to 2 Ta", "N*": "N to 3 Ta", "O*": "O to 2 Ta"}, "along_the_path": {"before": {"eV_against_the_top_on_the_structures_mesh": -0.15, "parting_N1–O2_Å": 1.49, "bonded": "N to 3 Ta; O to 2 Ta"}, "top": {"eV_against_the_top_on_the_structures_mesh": 0.0, "parting_N1–O2_Å": 1.76, "bonded": "N to 3 Ta; O to 2 Ta"}, "after": {"eV_against_the_top_on_the_structures_mesh": -1.53, "parting_N1–O2_Å": 2.51, "bonded": "N to 3 Ta; O to 2 Ta"}}, "at_the_top": {"bonds_to_the_slab_Å": {"N1–Ta(s)": [2.1, 2.16, 2.36], "O2–Ta(s)": [2.08, 2.09]}, "bader_charge_e": -1.75, "bader_charges_e": {"N1": -0.88, "O2": -0.87}, "work_function_eV": {"clean": 4.28, "with_it": 4.52}, "d_band_centre_of_the_bonded_atoms_when_clean_eV": 0.9, "largest_move_of_a_slab_atom_Å": 0.16, "wavenumbers_cm-1": "597i 281 323 372 478 598", "structure_Å": "N1 0.00 0.00 0.26; O2 1.03 1.40 0.53; Ta(s) 1.80 0.51 -1.19; Ta(s) -1.71 0.50 -0.85; Ta(s) 0.54 -1.96 -0.49; Ta(s) 0.49 3.12 -0.52"}}, "run_times": ["a search for a fragment's poses with the learned potential PET-MAD (98 atoms): 113 s on 16 vCPUs (AMD EPYC).", "a search for a step's saddles with the learned potential PET-MAD (98 atoms): 1,044 s on 16 vCPUs (Intel Xeon).", "rev-vdW-DF2 search for a saddle and its ends in our DFT code, with the learned potential PET-MAD choosing the steps, 2 runs (98 atoms): 938 to 1,842 s each on 16 vCPUs (AMD EPYC, Intel Xeon).", "rev-vdW-DF2 relaxation of a slab in our DFT code (96 atoms): 72 s on 16 vCPUs (AMD EPYC).", "rev-vdW-DF2 single point on a slab in our DFT code, with a search for lower electronic states, 3 runs (96 to 98 atoms): 37 to 845 s each on 16 vCPUs (AMD EPYC, Intel Xeon).", "r²SCAN+rVV10 single point on a slab in our DFT code, with a search for lower electronic states, 2 runs (96 to 98 atoms): 267 to 408 s each on 16 vCPUs (AMD EPYC, Intel Xeon).", "optB88-vdW single point on a slab in our DFT code, with a search for lower electronic states, 2 runs (96 to 98 atoms): 66 to 311 s each on 16 vCPUs (AMD EPYC, Intel Xeon).", "RPBE single point on a slab in our DFT code, with a search for lower electronic states, 2 runs (96 to 98 atoms): 85 to 94 s each on 16 vCPUs (AMD EPYC).", "searches for saddles and their ends with a learned potential, and not DFT (98 atoms): 26 s on one shared H100.", "rev-vdW-DF2 force constants of an adsorbate by finite differences in our DFT code (98 atoms): 252 s on 16 vCPUs (AMD EPYC)."]}